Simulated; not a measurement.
{"material": "amorphous Lu₀.₈Si₀.₂O₁.₆ on GaAs", "family": "amorphous insulators on silicon, germanium and other cubic channels", "design": {"channel": "GaAs", "host": "Lu", "guest": "Si", "share": 0.2, "nitrogen": 0}, "what": "one cell of amorphous Lu₀.₈Si₀.₂O₁.₆", "formula": "Lu32O64Si8", "method": "Quenched from the melt with the learned potential PET-MAD, which also gave the vibrations, and relaxed with its cell in r²SCAN (our DFT code). The gap with vibrations is from one snapshot, so its difference from the gap at rest is noisy. A gap is at Γ. It passes over one filled level for every 20 anions, and up to as many empty ones that are spread over fewer than ten atoms. The optical permittivity is from r²SCAN in VASP.", "check_against_measurements": {"summary": "This method failed its check, against internal photoemission from one group on 12 channels and photoemission from seven groups on silicon. Between channels, a change in the insulator's conduction edge over the channel's valence edge was 0.68 eV off (root mean square), where 0.5 was allowed and predicting no change gives 0.70. A change of insulator was 0.69 eV off for electrons, against 0.64, and 0.87 for holes, against 0.92. Without silica, both were about twice as far off as predicting no change. Against internal photoemission, the conduction edges of insulators other than silica lay 0.5 eV too low on silicon, on average, and 0.5 eV too high on germanium. Barriers for holes were 0.7 eV too high on average, and Al₂O₃'s and HfO₂'s on silicon 0.9 to 2.3 eV too high. Nine of the alloy channels weren't compared, SiGe among them. The channel's gap, which the barrier for electrons subtracts, is unchecked, as are the density, the permittivity and the bonds.", "properties": {}}, "caveats": ["By our own rule, a cell is partly crystallised if its cations' strongest Bragg peak is over half a perfect crystal's. Glassy ones have 0.15 to 0.4 of it, and some lie between.", "The hybrid's gaps of these glasses can miss those of real films by about 2 eV either way. Silica's is 9.9 eV against a measured 8.9 (Afanas'ev and Stesmans, 2000)."], "quench_ps": 14.1, "partly_crystallised": false, "density_g_cm3": 7.742, "optical_permittivity_zz": 3.292, "gap_ev": {"r2scan": 3.88, "hse06": 5.073, "dielectric_dependent_pbe0": 6.315, "dielectric_dependent_pbe0_with_vibrations": 5.98}, "cations": {"Lu": {"anions_around": 6.25, "median_bond_angstrom": 2.256}, "Si": {"anions_around": 4.0, "median_bond_angstrom": 1.632}}, "largest_force_left_ev_angstrom": 0.033, "structure_from_learned_potential": {"lattice_angstrom": [[11.368, 0.0, 0.0], [0.0, 11.368, 0.0], [0.0, 0.0, 11.368]], "sites_fractional": [["Lu", 0.602, 0.6731, 0.1433], ["Lu", 0.1961, 0.2174, 0.2017], ["O", 0.7374, 0.6071, 0.2743], ["Si", 0.7624, 0.1664, 0.7275], ["O", 0.7886, 0.188, 0.8652], ["O", 0.6389, 0.175, 0.4714], ["O", 0.0166, 0.6268, 0.2958], ["Lu", 0.5684, 0.4059, 0.6232], ["O", 0.5434, 0.7656, 0.9849], ["Si", 0.4134, 0.7514, 0.3503], ["Lu", 0.6823, 0.6358, 0.4687], ["O", 0.3322, 0.9606, 0.0147], ["Si", 0.6165, 0.9323, 0.7504], ["Lu", 0.6788, 0.4267, 0.2702], ["Lu", 0.4201, 0.1187, 0.944], ["Lu", 0.9263, 0.255, 0.2411], ["O", 0.3588, 0.545, 0.5862], ["O", 0.0261, 0.1017, 0.167], ["O", 0.9807, 0.1645, 0.4327], ["O", 0.2275, 0.7401, 0.9486], ["O", 0.8046, 0.1151, 0.2977], ["Lu", 0.1277, 0.7979, 0.6668], ["Lu", 0.6722, 0.914, 0.0003], ["O", 0.3873, 0.4529, 0.9461], ["Lu", 0.9721, 0.5076, 0.422], ["O", 0.2365, 0.8904, 0.235], ["O", 0.4127, 0.863, 0.4398], ["Lu", 0.5937, 0.9907, 0.4847], ["Si", 0.1365, 0.0692, 0.8202], ["O", 0.6828, 0.557, 0.0076], ["O", 0.3051, 0.8234, 0.703], ["O", 0.0834, 0.3353, 0.3033], ["O", 0.3075, 0.1071, 0.3084], ["O", 0.2749, 0.1012, 0.8101], ["Lu", 0.6631, 0.1418, 0.18], ["O", 0.7292, 0.8326, 0.4728], ["Lu", 0.4406, 0.719, 0.6185], ["Lu", 0.8908, 0.6727, 0.1676], ["O", 0.752, 0.8096, 0.1338], ["O", 0.5567, 0.8681, 0.6409], ["O", 0.6099, 0.4544, 0.4464], ["O", 0.9571, 0.5397, 0.0634], ["Lu", 0.4097, 0.9715, 0.1938], ["Lu", 0.032, 0.3606, 0.7497], ["O", 0.8053, 0.0406, 0.0625], ["O", 0.5456, 0.0406, 0.3079], ["O", 0.163, 0.4921, 0.4767], ["Lu", 0.1156, 0.2888, 0.478], ["O", 0.9334, 0.8505, 0.6094], ["O", 0.1464, 0.8683, 0.4965], ["O", 0.9393, 0.8698, 0.3831], ["O", 0.9723, 0.3704, 0.5731], ["O", 0.4253, 0.082, 0.5396], ["Lu", 0.2616, 0.5782, 0.8698], ["O", 0.8753, 0.6575, 0.4958], ["Lu", 0.3959, 0.4944, 0.3914], ["Lu", 0.466, 0.2087, 0.3862], ["O", 0.3231, 0.2202, 0.0682], ["O", 0.6119, 0.6057, 0.6448], ["O", 0.716, 0.2893, 0.667], ["Lu", 0.6147, 0.6456, 0.8456], ["O", 0.2953, 0.6714, 0.3463], ["O", 0.4316, 0.6584, 0.8056], ["Lu", 0.3354, 0.2037, 0.6514], ["O", 0.4171, 0.3297, 0.5263], ["O", 0.5918, 0.4479, 0.8203], ["O", 0.1839, 0.1302, 0.5545], ["O", 0.5562, 0.2835, 0.2371], ["O", 0.0886, 0.0156, 0.9451], ["Lu", 0.4267, 0.3703, 0.1305], ["Lu", 0.9467, 0.1422, 0.9821], ["Lu", 0.162, 0.882, 0.0598], ["Si", 0.4863, 0.3737, 0.8814], ["O", 0.5179, 0.9758, 0.8449], ["O", 0.5045, 0.5208, 0.2188], ["O", 0.2085, 0.3701, 0.6626], ["O", 0.0959, 0.9745, 0.7228], ["O", 0.4721, 0.7914, 0.2274], ["O", 0.5017, 0.6665, 0.4266], ["O", 0.8745, 0.1307, 0.6449], ["O", 0.3286, 0.3495, 0.2882], ["O", 0.0118, 0.8226, 0.1553], ["Lu", 0.1197, 0.7765, 0.3263], ["Lu", 0.732, 0.3799, 0.958], ["Lu", 0.0077, 0.0241, 0.5571], ["Si", 0.0044, 0.4325, 0.9895], ["O", 0.119, 0.4559, 0.9061], ["O", 0.5492, 0.2959, 0.9854], ["O", 0.0568, 0.1896, 0.8142], ["O", 0.1612, 0.5968, 0.6957], ["O", 0.6734, 0.054, 0.6987], ["O", 0.8401, 0.3814, 0.3625], ["Lu", 0.3863, 0.8318, 0.8822], ["Lu", 0.2813, 0.9955, 0.4561], ["O", 0.7703, 0.3083, 0.1279], ["O", 0.7022, 0.8428, 0.8218], ["Lu", 0.8934, 0.9659, 0.217], ["Si", 0.8692, 0.8038, 0.4918], ["Lu", 0.8113, 0.2402, 0.4916], ["Si", 0.2239, 0.5034, 0.6043], ["O", 0.9053, 0.4039, 0.8842], ["O", 0.4458, 0.2791, 0.7843], ["O", 0.0182, 0.3072, 0.0608], ["O", 0.5476, 0.0402, 0.0705]]}, "structure_after_r2scan": {"lattice_angstrom": [[11.226, -0.119, -0.277], [-0.119, 11.225, 0.192], [-0.277, 0.192, 11.666]], "sites_fractional": [["Lu", 0.594, 0.6767, 0.1434], ["Lu", 0.1861, 0.2062, 0.2039], ["O", 0.7366, 0.6093, 0.2798], ["Si", 0.7366, 0.1929, 0.7534], ["O", 0.7302, 0.2099, 0.887], ["O", 0.6591, 0.1792, 0.4519], ["O", 0.0156, 0.6085, 0.2787], ["Lu", 0.5497, 0.4379, 0.6272], ["O", 0.5362, 0.7634, 0.978], ["Si", 0.4182, 0.7502, 0.3445], ["Lu", 0.6896, 0.6485, 0.474], ["O", 0.3405, 0.9487, 0.0031], ["Si", 0.6283, 0.9375, 0.7442], ["Lu", 0.6785, 0.427, 0.2904], ["Lu", 0.4323, 0.1189, 0.9489], ["Lu", 0.9072, 0.2177, 0.2862], ["O", 0.3653, 0.5453, 0.5856], ["O", 0.0101, 0.1078, 0.1676], ["O", 0.9403, 0.1741, 0.4785], ["O", 0.225, 0.7412, 0.915], ["O", 0.7921, 0.0624, 0.274], ["Lu", 0.1266, 0.7962, 0.6472], ["Lu", 0.673, 0.9162, 0.9901], ["O", 0.3843, 0.4559, 0.947], ["Lu", 0.9672, 0.5221, 0.4259], ["O", 0.2284, 0.8834, 0.2052], ["O", 0.4142, 0.8566, 0.436], ["Lu", 0.6074, 0.9975, 0.4696], ["Si", 0.153, 0.0571, 0.8279], ["O", 0.6929, 0.5661, 0.0186], ["O", 0.3074, 0.8482, 0.6709], ["O", 0.0805, 0.2927, 0.3192], ["O", 0.289, 0.0919, 0.3286], ["O", 0.2928, 0.0803, 0.8081], ["Lu", 0.645, 0.1419, 0.1942], ["O", 0.7381, 0.8459, 0.4576], ["Lu", 0.4436, 0.7323, 0.6063], ["Lu", 0.8813, 0.6499, 0.1493], ["O", 0.7502, 0.8043, 0.1257], ["O", 0.5683, 0.8841, 0.6296], ["O", 0.6615, 0.4531, 0.4794], ["O", 0.9377, 0.506, 0.0502], ["Lu", 0.391, 0.982, 0.1867], ["Lu", 0.0253, 0.3524, 0.7508], ["O", 0.8362, 0.0146, 0.0143], ["O", 0.5261, 0.0471, 0.3083], ["O", 0.1705, 0.4867, 0.4694], ["Lu", 0.103, 0.2848, 0.4909], ["O", 0.9466, 0.8902, 0.5762], ["O", 0.1587, 0.8269, 0.4766], ["O", 0.9455, 0.8514, 0.3477], ["O", 0.972, 0.398, 0.5802], ["O", 0.4316, 0.0876, 0.5432], ["Lu", 0.2645, 0.5795, 0.8524], ["O", 0.889, 0.6765, 0.4982], ["Lu", 0.3621, 0.495, 0.3813], ["Lu", 0.4459, 0.2075, 0.3855], ["O", 0.3479, 0.1812, 0.0982], ["O", 0.6125, 0.6251, 0.6432], ["O", 0.6623, 0.2893, 0.6731], ["Lu", 0.6132, 0.6534, 0.852], ["O", 0.2953, 0.671, 0.3277], ["O", 0.4283, 0.6719, 0.7897], ["Lu", 0.3431, 0.2015, 0.6541], ["O", 0.4123, 0.3362, 0.5184], ["O", 0.5866, 0.4583, 0.8246], ["O", 0.1752, 0.1241, 0.5707], ["O", 0.5489, 0.2896, 0.2505], ["O", 0.1104, 0.0328, 0.9583], ["Lu", 0.4208, 0.3692, 0.1327], ["Lu", 0.9625, 0.1487, 0.9896], ["Lu", 0.1622, 0.8631, 0.0363], ["Si", 0.4874, 0.379, 0.8902], ["O", 0.5326, 0.9842, 0.8344], ["O", 0.497, 0.5208, 0.223], ["O", 0.2101, 0.37, 0.6651], ["O", 0.0951, 0.9512, 0.7504], ["O", 0.476, 0.7991, 0.2282], ["O", 0.5017, 0.6558, 0.4228], ["O", 0.8698, 0.2108, 0.7001], ["O", 0.3167, 0.3454, 0.2803], ["O", 0.009, 0.7974, 0.1246], ["Lu", 0.1191, 0.7676, 0.3042], ["Lu", 0.7463, 0.3819, 0.9892], ["Lu", 0.9824, 0.0679, 0.6286], ["Si", 0.0235, 0.4178, 0.9903], ["O", 0.1032, 0.4747, 0.8871], ["O", 0.5504, 0.3091, 0.0021], ["O", 0.076, 0.1744, 0.7887], ["O", 0.1671, 0.6013, 0.6778], ["O", 0.7099, 0.0544, 0.708], ["O", 0.8502, 0.3821, 0.3682], ["Lu", 0.384, 0.8456, 0.86], ["Lu", 0.2785, 0.981, 0.4823], ["O", 0.772, 0.3009, 0.1549], ["O", 0.7019, 0.8352, 0.8186], ["Lu", 0.8901, 0.9409, 0.1833], ["Si", 0.8823, 0.8236, 0.4671], ["Lu", 0.7883, 0.2926, 0.5274], ["Si", 0.2273, 0.5019, 0.6], ["O", 0.9226, 0.3389, 0.9112], ["O", 0.4342, 0.2789, 0.8042], ["O", 0.0933, 0.3137, 0.0615], ["O", 0.559, 0.0352, 0.0704]]}, "run_times": ["r²SCAN and HSE06 on the channel's crystal in our DFT code (8 atoms): 46 s on 16 vCPUs (Intel Xeon).", "melt, quench and vibrations of the glass with PET-MAD, 6 runs (104 atoms): 1,004 to 2,505 s each on 4 vCPUs (AMD EPYC, Intel Xeon).", "r²SCAN relaxation of the glass in our DFT code, 6 runs (104 atoms): 158 to 762 s each on 16 vCPUs (AMD EPYC, Intel Xeon).", "levels of the glass in our DFT code, once with HSE06 and twice with dielectric-dependent PBE0, 6 runs (104 atoms): 435 to 1,070 s each on 16 vCPUs (AMD EPYC, Intel Xeon).", "melt and quench of the insulator on the channel with PET-MAD, 10 runs (230 atoms): 577 to 2,145 s each on 16 vCPUs (AMD EPYC, Intel Xeon).", "r²SCAN relaxation of the stack in our DFT code, 10 runs (230 atoms): 329 to 894 s each on 16 vCPUs (AMD EPYC, Intel Xeon)."]}